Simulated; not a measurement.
{"formula": "GdYb3V4O16", "space_group": "C222", "property": "relaxed structure and formation energy", "method": {"name": "r²SCAN", "program": "our DFT code", "known_error": "On oxides and halides in our tests, it missed measured formation enthalpies by 0.07 eV per atom and volumes by 1% on average. Its competing phases and elements may have used any of our builds. Put on one zero, their energies agreed within 0.13 meV per atom in nine of ten, but about one magnetic run in fifty ended in another state."}, "notes": ["A learned potential took the relaxation's first steps, and DFT finished it. No distortion of lower symmetry was looked for, except any that an order of spins or orbitals brings, so the crystal may be unstable against one.", "The values with spin–orbit coupling rest on a further run, with no atom moved and the spins started along c. All the others leave it out. In our tests on six compounds, our DFT code and VASP differed by 0.01 eV per atom on average in the coupling's effect on the formation energy.", "In our tests the cohesive energies of 22 transition metals missed by 0.4 eV per atom on average, and a compound carries its elements' errors in proportion.", "A label such as Yb1 counts that element's sites, in the structure's order.", "Our list of phases has no other structure of this formula, so none was compared.", "r²SCAN binds trivalent Yb too weakly, by about 0.6 eV for each Yb atom beyond its usual error, and divalent YbCl₂ by 0.4, in our tests against measurement. It also puts Yb's filled 4f levels too high, which narrows the gap of a compound of divalent Yb or closes it.", "Beside the open 4f shell of trivalent Ce, Eu or Yb, the gap in r²SCAN usually opens at the 4f levels, and was 4 to 8 times too narrow in our tests on five oxides.", "With spin–orbit coupling a gap in r²SCAN is usually too narrow, so it needn't be nearer the real one than the gap without.", "r²SCAN can choose the wrong magnetic order, or give one to a crystal that really has none."], "caution": "Some of these results are doubtful; see the notes after them.", "structure": {"cell": {"a": 6.256, "b": 10.004, "c": 10.03}, "sites": [["Gd", "2a", 0, 0, 0], ["Yb", "2c", 0.5, 0, 0.5], ["Yb", "4k", 0.25, 0.25, 0.2521], ["V", "2b", 0, 0.5, 0], ["V", "2d", 0, 0, 0.5], ["V", "4k", 0.25, 0.25, 0.7447], ["O", "8l", 0.0743, 0.1588, 0.8372], ["O", "8l", 0.0745, 0.3436, 0.6538], ["O", "8l", 0.1717, 0.406, 0.0933], ["O", "8l", 0.1744, 0.0927, 0.4072]], "relaxed_in": "r²SCAN", "before_relaxation": {"source": "a guess, made by putting other elements into another crystal's structure, and relaxing or resizing it with learned potentials", "space_group": "C222", "cell": {"a": 6.265, "b": 10.023, "c": 10.026}, "sites": [["Gd", "2a", 0, 0, 0], ["Yb", "2c", 0.5, 0, 0.5], ["Yb", "4k", 0.25, 0.25, 0.2522], ["V", "2b", 0, 0.5, 0], ["V", "2d", 0, 0, 0.5], ["V", "4k", 0.25, 0.25, 0.7456], ["O", "8l", 0.0715, 0.1598, 0.8385], ["O", "8l", 0.0741, 0.3443, 0.6544], ["O", "8l", 0.1726, 0.406, 0.094], ["O", "8l", 0.1755, 0.0932, 0.407]]}}, "values": {"formation_energy_eV_per_atom": -3.117, "energy_above_hull_meV_per_atom": 2, "cohesive_energy_eV_per_atom": 6.21, "band_gap_eV": 0.89, "density_g_per_cm3": 6.01, "volume_Å3_per_atom": 13.08, "magnetic_order": "ferromagnetic", "kind_of_order_is_decided_in_this_method": false, "net_moment_μB_per_formula_unit": 10.0, "formation_energy_with_spin_orbit_eV_per_atom": -3.132, "band_gap_with_spin_orbit_eV": 0.67, "dimensions_of_bonding": 3, "is_polar": false, "nearest_neighbours_Å": {"V–O": 1.7, "Yb–O": 2.25, "Gd–O": 2.33}, "neighbours": {"Gd": "8 O (4 at 2.33 and 4 at 2.45 Å)", "Yb1 and Yb2": "8 O at 2.25 to 2.43 Å", "V1, V2 and V3": "4 O at 1.70 to 1.71 Å [VO₄ tetrahedron, angles 100 to 115°]", "O1 and O3": "1 V at 1.70 to 1.71 Å, 1 Gd at 2.33 to 2.45 Å and 1 Yb at 2.28 to 2.40 Å", "O2 and O4": "1 V at 1.71 Å and 2 Yb at 2.25 to 2.43 Å"}, "shortest_distances_of_other_pairs_Å": {"Gd–V": 3.13, "Yb–V": 3.13, "V–V": 3.84, "Yb–Yb": 3.86, "Gd–Yb": 3.89}, "lowest_mixture_of_other_formulas": [{"formula": "YbVO4", "space_group": "I4_1/amd", "share_of_atoms": 0.75, "formation_energy_eV_per_atom": -3.075, "structure_is_from": "the Materials Project"}, {"formula": "GdVO4", "space_group": "I4_1/amd", "share_of_atoms": 0.25, "formation_energy_eV_per_atom": -3.251, "structure_is_from": "the Materials Project"}], "energy_above_that_mixture_meV_per_atom": 2}, "notes_on_the_results": {"notes": ["The hull is built from a list of measured and predicted phases of these elements, in the same method. Most of those were relaxed by a learned potential and then loosely by DFT, which in a few left the potential's cell as it was. Where a further search of such a phase's structure and magnetic order ended lower and lowers the hull, that result counts.", "Another state ties with parallel spins, which are shown by convention.", "The lowest orders that were compared lie within 1 meV per magnetic atom of each other, so in this method the crystal would order only below about 10 K, if at all, unless other pairs of spins couple more strongly.", "Through its 8 O, Gd shares edges with 4 Yb and 2 V, and corners with 4 V. Through its 8 O, Yb1 shares edges with 4 Yb and 2 V, and corners with 4 V. Through its 8 O, Yb2 shares edges with 2 Gd, 2 Yb and 2 V, and corners with 4 V. Through its 4 O, V1 shares edges with 2 Gd, and corners with 4 Yb. Through its 4 O, V2 shares edges with 2 Yb, and corners with 4 Yb. Through its 4 O, V3 shares edges with 2 Yb, and corners with 2 Gd and 2 Yb.", "The formation energy is relative to ferromagnetic hcp Gd, fcc Yb, bcc V and O₂ molecules.", "The relaxed crystal is itself among the listed phases, one built by analogy with a form of GdY₃V₄O₁₆.", "The magnetic order is undecided, since the lowest states are too close to rank with confidence.", "Whether the band gap is direct is left open, since the calculated cell is nearly 2 copies of a smaller one, whose bands it folds together."]}, "run_times": {"relaxation_and_ground_state": ["The learned potential PET-OMat, first guess at the structure, which DFT may not use (24 atoms): 10 s on 4 vCPUs (AMD EPYC).", "Our DFT code, r²SCAN single point, 5 runs (24 atoms, spin-polarised): from 38 s (48 k-points, light settings) to 87 s (32 k-points) on 4 vCPUs (Intel Xeon), summing to 4.0 min.", "Our DFT code, r²SCAN single point, 17 runs (spin-polarised): from 22 s (24 atoms, 48 k-points, light settings) to 6.0 min (48 atoms, 72 k-points) on 16 vCPUs (Intel Xeon), summing to 25 min.", "Our DFT code, r²SCAN relaxation (24 atoms, 75 k-points, spin-polarised, 6 steps): 42 s on 16 vCPUs (Intel Xeon).", "Our DFT code, r²SCAN single point with band energies, 3 runs (24 atoms, spin-polarised): from 27 s (48 k-points, bands at 15 k-points) to 2.0 min (144 k-points, bands at 95 k-points) on 16 vCPUs (Intel Xeon), summing to 4.2 min.", "Our DFT code, r²SCAN+SOC single point with band energies, 2 runs (24 atoms, 48 k-points): 84 s (bands at 15 k-points) and 98 s (with a search for the band edges over many further k-points) on 16 vCPUs (Intel Xeon).", "Together these used 9.1 vCPU-hours."]}}